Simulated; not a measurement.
{"formula": "Ni5Al", "space_group": "P-62m", "property": "magnetic ground state among collinear orders", "method": {"name": "r²SCAN", "program": "dft", "known_error": "On metals of V to Ni other than oxides and halides in our tests, it told rightly whether a magnet has a net moment or is an antiferromagnet in 82 of 96, made strong magnets' net moments 14% too large on average, and gave moments to 13 of 22 that have no magnetic order. Its competing phases and elements may have used any of our builds. Put on one zero, their energies agreed within 0.13 meV per atom in nine of ten, but about one magnetic run in fifty ended in another state."}, "notes": ["The moments are spins alone, and a site's is that within a sphere whose radius is about 0.4 of its atom's shortest bond.", "A label such as Ni1 counts that element's sites, in the structure's order.", "Moments that are too large can reverse the polarisation's sign, as they do in iron.", "In our tests r²SCAN made most magnetic metals' net moments too large, a few by over half. A weak moment can be several times too large, and even a large one may not be real."], "caution": "Some of these results are doubtful; see the notes after them.", "values": {"magnetic_order": "ferromagnetic", "kind_of_order_is_decided_in_this_method": true, "net_moment_μB_per_formula_unit": 2.02, "magnetisation_T": 0.36, "site_moments_μB": {"Ni1": 0.35, "Ni2": 0.53}, "spin_polarisation_at_fermi_level_percent": -54, "list_of_orders": [{"order": "parallel spins", "energy_meV_per_magnetic_atom": 0}, {"order": "spins opposed in 1/3 of the Ni1–Ni1 pairs at 2.49 Å and none of the Ni2–Ni2 pairs at 4.03 Å (0.2 to 0.5 μB on only 4/5 of the Ni)", "energy_meV_per_magnetic_atom": 7.8}, {"order": "spins opposed in all of the Ni2–Ni2 pairs at 4.03 Å (0.5 μB on only 3/5 of the Ni)", "energy_meV_per_magnetic_atom": 10.5}]}, "structure": {"cell": {"a": 4.313, "c": 4.034}, "sites": [["Ni", "2c", "1/3", "2/3", 0], ["Ni", "3g", 0.3427, 0, 0.5], ["Al", "1a", 0, 0, 0]], "relaxed_in": "r²SCAN", "starting_structure": "a calculated one from the Alexandria database"}, "ground_state": {"method": "r²SCAN", "program": "dft", "energy_above_hull_meV_per_atom": 57}, "notes_on_the_results": {"notes": ["By their coarse meshes of k-points, the list's energies can be several meV off.", "The polarisation is averaged over about 0.1 eV, and is negative since it favours the minority spin.", "Another structure of this formula, one from Alexandria in space group Cmmm, lies 40 meV per atom below the crystal.", "This is the lowest state found from 11 collinear starts. The list's distances and energies, per Ni, are from rougher runs with fewer k-points, on the structure relaxed from parallel spins. With the two compared states relaxed and with the full k-points, the best other state lies 6.3 meV per Ni higher. The list leaves out further states, from +14.0 up."]}}